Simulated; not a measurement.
{"formula": "K3CeAc2Se6", "space_group": "C2/m", "property": "magnetic ground state among collinear orders", "method": {"name": "r²SCAN+rVV10", "program": "dft", "known_error": "On compounds of Ce, Yb and the actinides in our tests, it told rightly whether a magnet has a net moment or is an antiferromagnet in 29 of 41, and gave moments to 30 of 43 that have no magnetic order."}, "notes": ["The moments are spins alone, and a site's is that within a sphere whose radius is about 0.4 of its atom's shortest bond.", "The values with spin–orbit coupling rest on a further run, with no atom moved and the spins started along c. All the others leave it out. A small change in Ce's spin doesn't show that the coupling matters little.", "r²SCAN leaves the 4f electron of trivalent Ce at the Fermi level, which can make an insulator a metal. A partly filled 4f shell has several states in r²SCAN, and a calculation can end in one that is up to 0.1 eV per atom above the lowest.", "The moment on Ce is the spin alone, without the orbital moment, which opposes the spin and is usually larger."], "caution": "Some of these results are doubtful; see the notes after them.", "values": {"magnetic_order": "ferromagnetic", "kind_of_order_is_decided_in_this_method": false, "net_moment_μB_per_formula_unit": 1.0, "magnetisation_T": 0.029, "site_moments_μB": {"Ce": 1.02}, "with_spin_orbit": {"sizes_of_spin_moments_μB": {"Ce": 1.01}, "net_spin_moment_μB_per_formula_unit": 0.99}, "without_it_on_the_same_k_points": {"sizes_of_spin_moments_μB": {"Ce": 1.02}, "net_spin_moment_μB_per_formula_unit": 1.0}, "list_of_orders": [{"order": "parallel spins", "energy_meV_per_magnetic_atom": 0}, {"order": "spins opposed in none of the Ce–Ce pairs at 7.78 Å and all at 7.99 Å", "energy_meV_per_magnetic_atom": 0.1}, {"order": "spins opposed in 2/3 of the Ce–Ce pairs at 7.78 Å and none at 7.99 Å", "energy_meV_per_magnetic_atom": 0.1}, {"order": "spins opposed in 2/3 of the Ce–Ce pairs at 7.78 Å and all at 7.99 Å", "energy_meV_per_magnetic_atom": 0.2}]}, "structure": {"cell": {"a": 7.779, "b": 13.476, "c": 7.991, "beta": 108.99}, "sites": [["K", "2a", 0, 0, 0], ["K", "4g", 0, 0.3326, 0], ["Ce", "2d", 0, 0.5, 0.5], ["Ac", "4h", 0, 0.1666, 0.5], ["Se", "4i", 0.2498, 0, 0.7189], ["Se", "8j", 0.2352, 0.3381, 0.7197]], "relaxed_in": "r²SCAN+rVV10", "starting_structure": "a calculated one from the Alexandria database"}, "ground_state": {"method": "r²SCAN+rVV10", "program": "dft", "energy_above_hull_meV_per_atom": 3}, "notes_on_the_results": {"notes": ["By their coarse meshes of k-points, the list's energies can be several meV off.", "The magnetic order is undecided, since the lowest states are too close to rank with confidence. One of them has opposed spins and no net moment, and the values are for another. The spins lie 7.8 Å or more apart and hardly couple, so they would be paramagnetic at all but the lowest temperatures.", "This is the lowest state found from seven collinear starts. The list's distances and energies, per Ce, are from rougher runs with fewer k-points, on the structure relaxed from parallel spins. With the full k-points, and relaxed only where that promised a gain, the best other state lies within 0.1 meV per Ce of it. The list leaves out the state without moments, which lies at +698.", "Beside the open 4f shell of trivalent Ce, the gap in r²SCAN+rVV10 usually opens at the 4f levels, and one of this size was typically a third of HSE06's in our tests."]}}